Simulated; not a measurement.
{"formula": "Ga2Te3", "space_group": "I4_1md", "property": "effective masses", "method": {"name": "r²SCAN+rVV10 without spin–orbit coupling or phonons, as the bare bands' conductivity masses, averaged over each edge's carriers at 300 K", "program": "The DFT code and BoltzTraP2 26.3.1", "known_error": "In our tests against HSE06 with spin–orbit coupling, r²SCAN's mean masses were 8% off for the electrons of 12 semiconductors and 13% off for the holes of nine, which were mostly too light."}, "notes": ["A carrier's mass is the harmonic mean over directions.", "The distance to the next band is the least at one k-point, among the states within 0.1 eV of the edge.", "Spin–orbit coupling on its heavy atoms can change the masses markedly.", "Spin–orbit coupling splits a degenerate valence top, and can make the holes' density-of-states mass lighter.", "Coordinates of k are in the reciprocal axes of the conventional cell.", "The remaining notes are on the crystal's structure and ground state.", "The gap in r²SCAN+rVV10 is typically 20 to 30% too narrow, by our tests.", "With spin–orbit coupling a gap in r²SCAN+rVV10 is usually too narrow, so it needn't be nearer the real one than the gap without."], "structure": {"cell": {"a": 7.691, "c": 11.708}, "sites": [["Ga", "8b", 0, 0.2319, 0], ["Te", "4a", 0, 0, 0.6173], ["Te", "8b", 0, 0.2449, 0.2236]], "relaxed_in": "r²SCAN+rVV10", "starting_structure": "a calculated one from the Alexandria database"}, "values": {"electron_mass_mₑ": 0.4, "electron_masses_by_direction_mₑ": {"in the ab plane": 0.38, "along c": 0.42}, "electron_density_of_states_mass_mₑ": 0.97, "effective_density_of_conduction_states_at_300_K_per_cm3": 2.4e+19, "conduction_bottom_at": "zone-boundary point k = (0.5, 0, 0.5)", "distance_to_the_next_conduction_band_eV": 0.85, "hole_mass_mₑ": 0.62, "hole_masses_by_direction_mₑ": {"in the ab plane": 0.48, "along c": 1.4}, "hole_density_of_states_mass_mₑ": 1.2, "effective_density_of_valence_states_at_300_K_per_cm3": 3.2e+19, "valence_top_at": "Γ", "distance_to_the_next_valence_band_eV": 0.0}, "measured": ["Measured on Ga2Te3 (α, cubic, F-43m): electron mass 0.39 m_e.", "Measured on Ga2Te3 (α, cubic, F-43m): hole mass 0.23 m_e."], "ground_state": {"method": "r²SCAN+rVV10", "program": "dft", "energy_above_hull_meV_per_atom": 32, "magnetic_order": "none"}, "notes_on_the_results": {"notes": ["Two bands meet at the valence top.", "The remaining notes are on the crystal's structure and ground state.", "The crystal lies 32 meV per atom above another structure of this formula, one from the Materials Project in space group Cc."]}, "run_times": {"this_property": ["r²SCAN+rVV10 single point with band energies (10 atoms, 3×3×3 k-mesh, bands at 22 k-points): 20 s on 4 vCPUs (AMD EPYC).", "r²SCAN+rVV10 single point with band energies, 5 runs (10 atoms, 3×3×3 k-mesh): from 20 s (bands at 124 k-points) to 43 s (bands at 320 k-points) on 16 vCPUs (AMD EPYC), summing to 2.5 min.", "BoltzTraP2, band interpolation and Boltzmann transport (10 atoms, 5 bands, 594 irreducible k-points): 7 s on 4 vCPUs (Intel Xeon).", "Together these used 42 vCPU-minutes."]}}